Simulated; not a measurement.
{"formula": "Pd4As3Se5", "space_group": "R3", "property": "Bader charges", "method": {"name": "r²SCAN, with Bader's analysis of the density", "program": "our DFT code", "known_error": "In our tests on over 100 crystals, our DFT code's and VASP's mean charges of an element differed by 0.01 e in the median, and by about 0.3 e at most, in perchlorates, where our DFT code's match a calculation with all the electrons."}, "notes": ["Sites are numbered by element in the order of the structure's list, and are given only where an element's atoms differ by 0.05 e or more.", "A Bader charge is not an oxidation state: in a salt it's usually smaller, and in an alloy it also counts how the atoms share the space.", "Our own script averages the atoms' charges, and gives any maximum of the density on a bond between two like atoms of a non-metal or metalloid to those atoms.", "Electrons between the atoms, as in an electride, count as an atom's unless the density has a maximum there."], "structure": {"cell": {"a": 8.753, "c": 10.606}, "sites": [["Pd", "3a", 0, 0, 0], ["Pd", "9b", -0.0006, 0.4913, 0.009], ["As", "9b", 0.014, 0.2548, 0.8792], ["Se", "3a", 0, 0, 0.3943], ["Se", "3a", 0, 0, 0.6204], ["Se", "9b", 0.0924, 0.6846, 0.8035]], "relaxed_in": "r²SCAN", "starting_structure": "a calculated one, made by putting other elements into a structure from the Materials Project or the Crystallography Open Database and relaxing it with the learned potential PET-OMat"}, "values": {"mean_charges_e": {"Pd": 0.09, "As": 0.27, "Se": -0.24}, "charges_of_unlike_sites_e": {"Pd1": 0.05, "Pd2": 0.11, "Se1": -0.06, "Se2": -0.1, "Se3": -0.34}, "mean_basin_volumes_Å3": {"Pd": 17.2, "As": 19.0, "Se": 21.8}}, "ground_state": {"method": "r²SCAN", "program": "our DFT code", "energy_above_hull_meV_per_atom": 15, "magnetic_order": "none"}, "run_times": {"this_property": ["Our DFT code, r²SCAN single point with Bader charges (12 atoms, 432 k-points): 29 s on 16 vCPUs (AMD EPYC)."]}}